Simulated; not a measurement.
{"material": "amorphous ScTaO₄ on 4H-SiC", "family": "amorphous insulators on GaN and silicon carbide", "design": {"channel": "4H-SiC", "host": "Sc", "guest": "Ta", "share": 0.5, "nitrogen": 0}, "what": "one cell of amorphous ScTaO₄", "formula": "Sc17Ta17O68", "method": "Quenched from the melt with the learned potential PET-MAD, which also gave the vibrations, and relaxed with its cell in r²SCAN (our DFT code). The gap with vibrations is from one snapshot, so its difference from the gap at rest is noisy. A gap is at Γ. It passes over one filled level for every 20 anions, and up to as many empty ones that are spread over fewer than ten atoms. The optical permittivity is from r²SCAN in VASP.", "check_against_measurements": {"summary": "Barriers for holes were compared with 18 photoemission values from three groups, mostly of simple oxides on GaN. A change of insulator within one group's values was 0.63 eV off, against 1.03 eV for predicting no change, but among the metal oxides alone it was hardly better than predicting no change. Barriers for electrons failed the same check (1.6 eV off, no better than no change), and oxynitrides, the interface's own dipole and the other properties are unchecked.", "properties": {"barrier for holes": {"bar": "missed, with an error in a change of 0.63 eV, where 0.5 was allowed and predicting no change gives 1.03", "least_change_taken_as_resolved": "0.65 eV"}}, "failed": {"barrier for electrons": "an error in a change of 1.63 eV, against a bar of 0.50 and 1.60 for predicting no change"}}, "known_limit": "Against 12 measured cases on GaN and SiC, ten of this method's conduction edges were within about 0.8 eV, as often high as low. MgO's was about 3 eV too low, and that of an oxide of Al and Ti 1.5 eV too high. So a change in the barrier for electrons between insulators was no better than predicting none.", "caveats": ["By our own rule, a cell is partly crystallised if its cations' strongest Bragg peak is over half a perfect crystal's. Glassy ones have 0.15 to 0.4 of it, and some lie between.", "The hybrid's gaps of these glasses can miss those of real films by about 2 eV either way. Silica's is 9.9 eV against a measured 8.9 (Afanas'ev and Stesmans, 2000), and MgO's barriers on GaN are 2.3 eV for holes and 0.1 for electrons, against a measured 1.2 and 2.8 (Supardan and colleagues, 2019)."], "quench_ps": 13.8, "partly_crystallised": false, "density_g_cm3": 5.57, "optical_permittivity_zz": 3.918, "gap_ev": {"r2scan": 3.809, "hse06": 4.885, "dielectric_dependent_pbe0": 5.704, "dielectric_dependent_pbe0_with_vibrations": 5.542}, "cations": {"Sc": {"anions_around": 5.647, "median_bond_angstrom": 2.088}, "Ta": {"anions_around": 5.588, "median_bond_angstrom": 1.976}}, "largest_force_left_ev_angstrom": 0.058, "structure_from_learned_potential": {"lattice_angstrom": [[11.371, 0.0, 0.0], [0.0, 11.371, 0.0], [0.0, 0.0, 11.371]], "sites_fractional": [["Sc", 0.9056, 0.7396, 0.8438], ["Sc", 0.0357, 0.4102, 0.14], ["O", 0.9402, 0.3283, 0.2484], ["O", 0.452, 0.759, 0.4755], ["Ta", 0.7482, 0.5128, 0.9925], ["O", 0.0654, 0.0125, 0.585], ["O", 0.3963, 0.8723, 0.2785], ["Ta", 0.8628, 0.2143, 0.6188], ["O", 0.2521, 0.7949, 0.097], ["O", 0.3758, 0.1343, 0.3839], ["Sc", 0.868, 0.2625, 0.9452], ["O", 0.1655, 0.2249, 0.3814], ["O", 0.7617, 0.6752, 0.917], ["Ta", 0.1169, 0.9524, 0.7364], ["Ta", 0.161, 0.3639, 0.5201], ["Sc", 0.0308, 0.431, 0.8046], ["O", 0.7611, 0.8323, 0.7428], ["O", 0.076, 0.7876, 0.2802], ["O", 0.556, 0.0619, 0.2338], ["O", 0.0352, 0.6276, 0.7883], ["Sc", 0.7955, 0.9865, 0.8394], ["O", 0.8592, 0.8403, 0.2032], ["O", 0.8962, 0.6467, 0.3303], ["O", 0.0017, 0.286, 0.5305], ["O", 0.7521, 0.1366, 0.9195], ["O", 0.2752, 0.0314, 0.6994], ["O", 0.0906, 0.9731, 0.1013], ["O", 0.13, 0.4714, 0.638], ["Sc", 0.6191, 0.7729, 0.8438], ["O", 0.394, 0.4121, 0.9915], ["Ta", 0.9417, 0.6977, 0.1787], ["Ta", 0.4476, 0.2732, 0.9242], ["O", 0.4161, 0.6314, 0.1635], ["Ta", 0.4731, 0.9998, 0.361], ["Ta", 0.9218, 0.0117, 0.1312], ["O", 0.8467, 0.576, 0.1126], ["O", 0.388, 0.9616, 0.5161], ["O", 0.9343, 0.2719, 0.7629], ["O", 0.1703, 0.3292, 0.8191], ["Ta", 0.2472, 0.1918, 0.7754], ["Ta", 0.2793, 0.2292, 0.2589], ["O", 0.7761, 0.0895, 0.1816], ["O", 0.2116, 0.2244, 0.6096], ["O", 0.409, 0.233, 0.7626], ["Ta", 0.4803, 0.3923, 0.4194], ["O", 0.0794, 0.686, 0.5036], ["O", 0.9775, 0.0397, 0.3014], ["O", 0.5345, 0.1861, 0.0242], ["O", 0.5098, 0.5538, 0.3827], ["O", 0.9734, 0.1584, 0.0525], ["Sc", 0.9761, 0.2119, 0.3597], ["O", 0.9694, 0.8994, 0.7888], ["Sc", 0.2126, 0.9157, 0.222], ["Ta", 0.4244, 0.5799, 0.0096], ["O", 0.987, 0.4088, 0.9708], ["O", 0.126, 0.4643, 0.3885], ["Ta", 0.1267, 0.6321, 0.3555], ["O", 0.7598, 0.3578, 0.041], ["O", 0.3951, 0.3476, 0.2718], ["Sc", 0.152, 0.1273, 0.0335], ["O", 0.7904, 0.4583, 0.8269], ["O", 0.6198, 0.5986, 0.7287], ["O", 0.7462, 0.3274, 0.6268], ["O", 0.0061, 0.7324, 0.0105], ["O", 0.6183, 0.0023, 0.447], ["O", 0.6079, 0.7557, 0.2802], ["O", 0.5709, 0.3642, 0.8365], ["Sc", 0.767, 0.7606, 0.3669], ["Ta", 0.3738, 0.824, 0.6155], ["Sc", 0.7225, 0.8982, 0.5826], ["O", 0.6392, 0.9287, 0.9264], ["O", 0.2002, 0.8306, 0.6377], ["O", 0.1871, 0.9624, 0.3887], ["O", 0.5944, 0.2802, 0.3899], ["O", 0.2561, 0.5944, 0.9552], ["O", 0.2824, 0.6606, 0.351], ["O", 0.8662, 0.9397, 0.9964], ["O", 0.1207, 0.0847, 0.8485], ["O", 0.2785, 0.0867, 0.1735], ["O", 0.5131, 0.8319, 0.6985], ["Sc", 0.0206, 0.9159, 0.4246], ["Sc", 0.2427, 0.0694, 0.5146], ["Sc", 0.5454, 0.632, 0.5688], ["Ta", 0.4566, 0.7079, 0.308], ["O", 0.1939, 0.8386, 0.855], ["O", 0.8493, 0.8823, 0.4659], ["O", 0.3442, 0.6583, 0.6397], ["O", 0.5914, 0.5344, 0.0274], ["O", 0.3043, 0.1797, 0.9462], ["O", 0.6813, 0.732, 0.5185], ["Sc", 0.6503, 0.0594, 0.0465], ["Sc", 0.6936, 0.1393, 0.3386], ["O", 0.8263, 0.1727, 0.4512], ["O", 0.8003, 0.0683, 0.6688], ["Sc", 0.1596, 0.6513, 0.6566], ["O", 0.1747, 0.2894, 0.1425], ["Ta", 0.6551, 0.4371, 0.7224], ["Ta", 0.1715, 0.7343, 0.9759], ["O", 0.0795, 0.582, 0.1888], ["O", 0.3317, 0.3798, 0.4954], ["O", 0.5541, 0.4459, 0.5751], ["O", 0.4701, 0.6988, 0.9135]]}, "structure_after_r2scan": {"lattice_angstrom": [[11.702, -0.448, 0.268], [-0.448, 11.27, 0.051], [0.268, 0.051, 11.162]], "sites_fractional": [["Sc", 0.8796, 0.7672, 0.9308], ["Sc", 0.0812, 0.4143, 0.1402], ["O", 0.9646, 0.3198, 0.2317], ["O", 0.4399, 0.7794, 0.4761], ["Ta", 0.721, 0.526, 0.9924], ["O", 0.0672, 0.9789, 0.5813], ["O", 0.3821, 0.8821, 0.2659], ["Ta", 0.8666, 0.2478, 0.6235], ["O", 0.2498, 0.8008, 0.0706], ["O", 0.3789, 0.1204, 0.3549], ["Sc", 0.8736, 0.2819, 0.977], ["O", 0.1794, 0.2125, 0.3779], ["O", 0.7152, 0.6997, 0.9347], ["Ta", 0.1104, 0.9011, 0.7253], ["Ta", 0.1878, 0.3478, 0.5207], ["Sc", 0.0786, 0.3988, 0.82], ["O", 0.7383, 0.8658, 0.7491], ["O", 0.0375, 0.7571, 0.3312], ["O", 0.5655, 0.0873, 0.2355], ["O", 0.1232, 0.5768, 0.8382], ["Sc", 0.7771, 0.0098, 0.8482], ["O", 0.8732, 0.8454, 0.2037], ["O", 0.8083, 0.6434, 0.3171], ["O", 0.019, 0.2864, 0.5396], ["O", 0.7541, 0.1553, 0.9389], ["O", 0.2836, 0.9904, 0.6909], ["O", 0.0859, 0.982, 0.106], ["O", 0.1796, 0.4434, 0.6531], ["Sc", 0.5987, 0.7896, 0.8467], ["O", 0.3752, 0.3981, 0.9549], ["Ta", 0.9242, 0.6857, 0.2071], ["Ta", 0.4446, 0.2651, 0.9001], ["O", 0.4306, 0.6454, 0.1619], ["Ta", 0.491, 0.9875, 0.3532], ["Ta", 0.9241, 0.0166, 0.1319], ["O", 0.8421, 0.6158, 0.0754], ["O", 0.3968, 0.9794, 0.5074], ["O", 0.9294, 0.298, 0.7749], ["O", 0.1649, 0.2578, 0.8466], ["Ta", 0.2554, 0.1458, 0.7632], ["Ta", 0.2974, 0.2245, 0.2505], ["O", 0.7816, 0.09, 0.1812], ["O", 0.212, 0.1967, 0.6052], ["O", 0.4063, 0.2182, 0.736], ["Ta", 0.4941, 0.4064, 0.4039], ["O", 0.0791, 0.6158, 0.535], ["O", 0.9715, 0.0525, 0.2987], ["O", 0.5301, 0.2015, 0.0112], ["O", 0.5029, 0.5786, 0.3771], ["O", 0.979, 0.155, 0.0381], ["Sc", 0.9892, 0.2203, 0.3607], ["O", 0.981, 0.8089, 0.7806], ["Sc", 0.2251, 0.9253, 0.1934], ["Ta", 0.4078, 0.5604, 0.0171], ["O", 0.0123, 0.4021, 0.985], ["O", 0.1564, 0.4467, 0.3847], ["Ta", 0.1224, 0.6169, 0.3775], ["O", 0.7635, 0.385, 0.0565], ["O", 0.4099, 0.3564, 0.258], ["Sc", 0.1564, 0.1368, 0.0193], ["O", 0.7675, 0.4927, 0.8316], ["O", 0.6093, 0.617, 0.724], ["O", 0.7662, 0.3689, 0.6204], ["O", 0.0246, 0.7305, 0.0312], ["O", 0.6281, 0.0208, 0.4453], ["O", 0.5787, 0.8312, 0.29], ["O", 0.5685, 0.3599, 0.8074], ["Sc", 0.7358, 0.7961, 0.3572], ["Ta", 0.37, 0.8454, 0.6233], ["Sc", 0.7144, 0.9216, 0.5843], ["O", 0.6271, 0.9466, 0.9421], ["O", 0.2005, 0.8054, 0.6042], ["O", 0.1742, 0.9577, 0.3631], ["O", 0.6067, 0.3046, 0.3753], ["O", 0.2381, 0.563, 0.0406], ["O", 0.2719, 0.677, 0.348], ["O", 0.8704, 0.9355, 0.9816], ["O", 0.1223, 0.0294, 0.8367], ["O", 0.2868, 0.092, 0.1477], ["O", 0.5038, 0.859, 0.7066], ["Sc", 0.0074, 0.9191, 0.4173], ["Sc", 0.245, 0.0554, 0.4863], ["Sc", 0.5266, 0.6471, 0.5702], ["Ta", 0.4366, 0.7242, 0.307], ["O", 0.2102, 0.7917, 0.8234], ["O", 0.8381, 0.8985, 0.4611], ["O", 0.3609, 0.6672, 0.6518], ["O", 0.5646, 0.5113, 0.0346], ["O", 0.3177, 0.1396, 0.9263], ["O", 0.6574, 0.7621, 0.5156], ["Sc", 0.637, 0.0808, 0.058], ["Sc", 0.7041, 0.162, 0.339], ["O", 0.832, 0.2021, 0.4519], ["O", 0.7993, 0.0983, 0.6758], ["Sc", 0.1901, 0.6341, 0.6785], ["O", 0.1956, 0.2852, 0.1354], ["Ta", 0.6554, 0.461, 0.7071], ["Ta", 0.1708, 0.7013, 0.9676], ["O", 0.0379, 0.5663, 0.2306], ["O", 0.3534, 0.3625, 0.4901], ["O", 0.5615, 0.4629, 0.5609], ["O", 0.4417, 0.6751, 0.9075]]}, "run_times": ["r²SCAN and HSE06 on the channel's crystal in our DFT code (8 atoms): 8 s on 16 vCPUs (Intel Xeon).", "melt, quench and vibrations of the glass with PET-MAD, 6 runs (102 atoms): 1,487 to 1,581 s each on 4 vCPUs (AMD EPYC).", "r²SCAN relaxation of the glass in our DFT code, 6 runs (102 atoms): 207 to 460 s each on 16 vCPUs (AMD EPYC).", "levels of the glass in our DFT code, once with HSE06 and twice with dielectric-dependent PBE0, 6 runs (102 atoms): 228 to 411 s each on 16 vCPUs (AMD EPYC).", "melt and quench of the insulator on the channel with PET-MAD, 10 runs (276 atoms): 1,084 to 2,004 s each on 16 vCPUs (AMD EPYC).", "r²SCAN relaxation of the stack in our DFT code, 10 runs (372 atoms): 209 to 361 s each on 16 vCPUs (AMD EPYC)."]}